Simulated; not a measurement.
{"formula": "Tl2TcBr6", "space_group": "Fm-3m", "property": "band gap", "method": {"name": "HSE06, without phonons or spin–orbit coupling", "program": "dft", "known_error": "In our one test on a magnet of a 4d or 5d metal HSE06's gap was about 2 eV wider than the measured one, and in 44 magnetic insulators of 3d metals it missed by 0.7 eV on average."}, "notes": ["Whether the gap is direct is judged in the zone of the magnetic cell, which is twice as large as the crystal's primitive cell and folds its bands.", "Spin–orbit coupling, which is left out, may change this gap.", "The remaining notes are on the crystal's structure and ground state.", "r²SCAN+rVV10 can choose the wrong magnetic order, or give one to a crystal that really has none."], "caution": "The crystal's structure or ground state is in some doubt; see the notes after the results.", "values": {"band_gap_eV": 2.44, "gap_type": "direct", "least_direct_gap_eV": 2.44, "band_gap_with_spin_orbit_eV": null}, "structure": {"cell": {"a": 10.226}, "sites": [["Tl", "8c", 0.25, 0.25, 0.25], ["Tc", "4a", 0, 0, 0], ["Br", "24e", 0.2451, 0, 0]], "relaxed_in": "r²SCAN+rVV10", "starting_structure": "a calculated one, made by putting other elements into a structure from the Materials Project or the Crystallography Open Database and relaxing it with the learned potential PET-OMat"}, "ground_state": {"method": "r²SCAN+rVV10", "program": "dft", "energy_above_hull_meV_per_atom": 0, "band_gap_eV": 1.67, "band_gap_with_spin_orbit_eV": 1.58, "magnetic_order": "antiferromagnetic"}, "notes_on_the_results": {"notes": ["HSE06 with spin–orbit coupling isn't set up here for magnets. The change that the coupling makes in r²SCAN+rVV10 would leave a gap of 2.35 eV, but what it does to this partly filled shell there needn't hold in HSE06.", "The remaining notes are on the crystal's structure and ground state.", "In its magnetic order, a distortion strains the crystal by up to 0.2%, which is averaged out in the structure that is given."]}, "run_times": {"this_property": ["HSE06 single point with band energies (18 atoms, 18 k-points, bands at 4 k-points, spin-polarised): 25 s on 16 vCPUs (AMD EPYC)."]}}